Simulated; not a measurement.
{"formula": "Cu2CdGeTe3S", "space_group": "Cm", "property": "Pockels effect", "method": {"name": "r²SCAN perturbation theory for χ⁽²⁾, the Raman tensors and the Born charges, and r²SCAN+rVV10 finite displacements for the vibrations at Γ, in a clamped cell at 0 K and at low optical frequency", "program": "The DFT code, with our own scripts for combining those by Veithen, Gonze and Ghosez's formula", "known_error": "The error of these figures isn't known, since our tests against measurement counted no such run."}, "notes": ["Copper's filled 3d levels lie too high in r²SCAN, which often makes the gap far too narrow, so the electrons' response may be several times too large.", "If spin–orbit coupling, which this response leaves out, makes the real gap narrower than r²SCAN's is without it, the electrons' response is probably larger, and if it closes or inverts the gap these values don't hold.", "The remaining notes are on the crystal's structure and ground state.", "The ground state's two gaps alone don't show whether spin–orbit coupling has inverted the bands.", "r²SCAN+rVV10 puts Cu's and Ag's filled d levels too high, so such a compound's gap is typically 0.6 to 1.1 eV too narrow, and can close."], "caution": "Some of these results are doubtful; see the notes after them.", "values": {"largest_r_pm_per_V": null, "largest_n3r_pm_per_V": null, "largest_n3r_over_the_permittivity_along_the_field_pm_per_V": null}, "structure": {"cell": {"a": 8.445, "b": 8.477, "c": 7.086, "beta": 125.56}, "sites": [["Cu", "4b", 0, 0.2242, 0], ["Cd", "2a", 0.4713, 0, 0.4572], ["Ge", "2a", 0.0076, 0, 0.4664], ["Te", "2a", 0.6253, 0, 0.1921], ["Te", "4b", 0.1309, 0.2377, 0.7524], ["S", "2a", 0.0962, 0, 0.2144]], "relaxed_in": "r²SCAN+rVV10", "starting_structure": "a calculated one from the Open Quantum Materials Database"}, "ground_state": {"method": "r²SCAN+rVV10", "program": "dft", "energy_above_hull_meV_per_atom": 34, "magnetic_order": "none"}, "notes_on_the_results": {"notes": ["This run failed a check, so its figures are only in these notes, as calculated, and aren't given as values. In r²SCAN+rVV10 the gap is only 0.21 eV, under our limit of 0.3 eV, below which a response of third order may be far off. In r²SCAN+rVV10 the least direct gap is only 0.26 eV, under our limit of 0.7 eV, below which a response of third order depends strongly on the gap, and may not be converged. In r²SCAN+rVV10 the least direct gap is only 0.26 eV, under our limit of 0.3 eV, below which the response to a field may not be converged.", "The electrons' response keeps r²SCAN's own gap, which is about 0.2 eV on its k-mesh, though a mesh can miss the band edges. The cell is clamped, as above its acoustic resonances, so the part that a piezoelectric strain adds is left out.", "r in pm/V, with its electrons' and its ions' parts in brackets, and x along a, y along b and z normal to both: r₁₃ = +18.8 (+18.5, +0.35), r₅₁ = +15.1 (+15.7, −0.67), r₄₂ = −12.6 (−10.8, −1.81), r₂₃ = −10.8 (−11.6, +0.79), r₅₃ = +8.80 (+7.96, +0.84), r₁₁ = +7.77 (+7.46, +0.31), and the other independent entries are smaller.", "The largest coefficient for any polarisation of the light and direction of the field is 31.9 pm/V, for light polarised at θ = 52° from z and φ = 0° from x, and a field at θ = 44° from z and φ = 0° from x. The clamped permittivity along that field is 15.2.", "Of that coefficient, taken as positive, the electrons give +31.3 pm/V and the ions +0.54. The ions' largest parts come from the vibrations at 172 cm⁻¹ (+1.04 pm/V, with its kinetic energy 53% on Cu and 40% on Te), 136 cm⁻¹ (−0.64 pm/V, with 62% on Te and 30% on Cd) and 46 cm⁻¹ (+0.38 pm/V, with 39% on Te, 35% on Cd and 19% on Cu).", "The electrons' refractive index n at low frequency is 3.465 for light polarised at θ = 88° from z and φ = 180° from x; 3.623 along b; 3.756 at θ = 2° from z and φ = 0° from x (x lies along a, and z is normal to a and b). A field E changes the refractive index n by −n³rE/2.", "The product n³r reaches 1475 pm/V, for about the same light and field as r.", "The ratio of n³r to the clamped permittivity along the field reaches 97.7 pm/V, for about the same light and field as r."]}, "run_times": {"this_property": ["r²SCAN DFPT Raman tensors and χ⁽²⁾ with their ground state (8 atoms, 4×4×4 k-mesh, 486-point k-mesh for the density and further k-points of its own for the field's response): 40 min on 16 vCPUs (AMD EPYC).", "r²SCAN+rVV10 finite-difference Γ-point phonons with their ground state (8 atoms, 200 k-points): 3.9 min on 16 vCPUs (AMD EPYC).", "r²SCAN DFPT permittivity and Born charges with their ground state (8 atoms, 200 k-points, further k-points of its own for the field's response): 2.9 min on 16 vCPUs (AMD EPYC).", "Together these used 12 vCPU-hours."]}}